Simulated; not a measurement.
{"formula": "I", "space_group": "Cmce", "property": "a calculation that gave no result", "of": "the electronic and static permittivities, Born charges and optical vibrations at Γ", "method": {"name": "the dielectric response, starting from the crystal as relaxed in PBE0", "program": "our DFT code", "in_general": "Perturbation theory gives the electronic permittivity and Born charges, without dispersion corrections. Where it can't take the ground state's functional, the crystal is relaxed in another. Harmonic vibrations give the ions' part. Against measurements, r²SCAN's electronic permittivity was typically 5% off (HSE06's 2%), at worst 31% high or 66% low, and the top frequency 3%. Across 120 crystals, r²SCAN's static permittivity was typically 4% off below 20, and 21% above. Our DFT code gives the electrons' response and force constants. A repeat uses VASP. Our own scripts take slopes where VASP gives only forces or Berry phases, impose symmetry and sum rules, find the modes, and apply Gonze and Lee's formulas."}, "notes": ["Its times may leave out other runs that it had begun."], "structure": {"cell": {"a": 8.356, "b": 4.718, "c": 9.942}, "sites": [["I", "8f", 0, 0.1459, 0.1179]], "relaxed_in": "PBE0", "starting_structure": "a measured one from the Crystallography Open Database"}, "notes_on_the_results": {"notes": ["It was stopped before it finished."]}, "run_times": {"this_calculation": ["Our DFT code, PBE0 DFPT Γ-point phonons with their ground state (4 atoms, 108 k-points): 12 min on 16 vCPUs (AMD EPYC).", "Our DFT code, r²SCAN DFPT Γ-point phonons with their ground state, 2 runs (4 atoms): 22 s (108 k-points) and 49 s (120 k-points) on 16 vCPUs (AMD EPYC).", "Our DFT code, PBE0 single point (4 atoms, 48 k-points): 53 s on 16 vCPUs (AMD EPYC).", "Our DFT code, PBE0 DFPT permittivity and Born charges with their ground state (4 atoms, 48 k-points): 5.7 min on 16 vCPUs (AMD EPYC).", "Our DFT code, PBE0 DFPT permittivity and Born charges with their ground state, unfinished (4 atoms, 256 k-points): 5.0 h on 16 vCPUs (AMD EPYC).", "Together these used 85 vCPU-hours."]}}